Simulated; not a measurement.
{"formula": "Y5Ir2Ga", "space_group": "I4/mcm", "property": "orbital make-up of the electronic states", "method": {"name": "r²SCAN, with Löwdin's projections of the states", "program": "our DFT code", "known_error": "In our tests on 61 crystals, our DFT code and VASP agreed within 0.05 eV on a centre and 1 point on a share nine times in ten, but another choice of orbitals often changes a share by 10 to 60% of itself, and typically moves a centre by 0.1 eV, or by 0.3 for an early metal's d and 0.7 for a metal's p."}, "notes": ["Our DFT code projects the states on free atoms' orbitals, made orthogonal by Löwdin's method, and our own script averages over energy, so counts and shares are approximate.", "A shell's centre is the mean energy of the middle 80% of its filled states, over all its element's atoms, and its marks are the means around their 10% and 90% points. Its count includes its share of the bonds, so a formally empty shell has one too.", "Energies are from the Fermi level, and states are counted down to −12 eV, or −17 for Y 4d, Ga 4s and Ga 4p. A shell may have gaps between its marks, so its centre is a mean and needn't be a level. Weight in a distant band can pull a mark far out, and the centre too.", "Densities of states are of both spins, and are converged to about 5%, except beside narrow peaks and in dips. Those at the Fermi level are averaged over about 0.1 eV, so beside a steep edge they take in its tail.", "The rest of the states lies in shells that aren't named, such as most elements' outer s, or in no orbital, as between the atoms. Most metals' empty p shells aren't projected on, so their neighbours' counts and shares take in part of that weight.", "The d shell of Y is wide enough to take in part of the neighbours' states, so its weight in the filled states and at the Fermi level can be too high.", "These states are calculated without spin–orbit coupling, which would split Ir 5d."], "caution": "The crystal's structure or ground state is in some doubt; see the notes after the results.", "structure": {"cell": {"a": 7.683, "c": 13.311}, "sites": [["Y", "4c", 0, 0, 0], ["Y", "16l", 0.1611, 0.6611, 0.1383], ["Ir", "8h", 0.3612, 0.8612, 0], ["Ga", "4a", 0, 0, 0.25]], "relaxed_in": "r²SCAN", "starting_structure": "a calculated one from the Alexandria database"}, "values": {"filled_shells": {"Y 4d": {"electrons_per_atom": 2.0, "centre_eV": -2.15, "lower_mark_eV": -4.3, "upper_mark_eV": -0.3}, "Ir 5d": {"electrons_per_atom": 8.1, "centre_eV": -2.75, "lower_mark_eV": -3.6, "upper_mark_eV": -1.7}, "Ga 4s": {"electrons_per_atom": 1.3, "centre_eV": -6.21, "lower_mark_eV": -6.7, "upper_mark_eV": -4.0}, "Ga 4p": {"electrons_per_atom": 2.7, "centre_eV": -1.54, "lower_mark_eV": -3.3, "upper_mark_eV": -0.4}}, "states_at_the_fermi_level_per_eV_per_atom": 0.86, "mean_states_per_eV_per_atom_in_ranges_from_the_fermi_level": {"−1.5 to 0 eV": 0.63, "−0.3 to 0 eV": 0.73, "0 to 0.3 eV": 0.99, "0 to 1.5 eV": 0.97}, "shares_at_the_fermi_level_percent": {"Y 4d": 66, "Ga 4p": 10, "Ir 5d": 10, "the rest": 14}, "states_at_the_fermi_level_per_eV_per_atom_of_its_element": {"Y 4d": 0.91, "Ir 5d": 0.33, "Ga 4s": 0.015, "Ga 4p": 0.69}}, "ground_state": {"method": "r²SCAN", "program": "our DFT code", "energy_above_hull_meV_per_atom": 33, "magnetic_order": "ferromagnetic", "kind_of_order_is_decided_in_this_method": false}, "notes_on_the_results": {"notes": ["Within 1.5 eV of the Fermi level the density of states, per eV and atom and averaged over about 0.1 eV, is highest (1.37) at +1.20 eV. Within 1.5 eV of the Fermi level it is lowest (0.39) at −0.75 eV.", "The remaining notes are on the crystal's structure and ground state.", "The magnetic order is undecided, since the lowest states are too close to rank with confidence. DFT often gives a metal weak moments that the real one lacks, so this one's may not be real."]}, "run_times": {"this_property": ["Our DFT code, r²SCAN single point with density of states (16 atoms, 6×6×6 k-mesh, 10×10×10 k-mesh for the density of states, spin-polarised): 68 s on 16 vCPUs (AMD EPYC)."]}}